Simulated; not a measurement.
{"material": "amorphous In₇₂Si₁₉Zn₉ oxide", "family": "amorphous oxide semiconductors", "design": {"base": "In", "second": "Si", "second_percent": 19, "third": "Zn", "third_percent": 9, "fourth": null, "fourth_percent": 0}, "nominal_atomic_percent": {"In": 28.24, "O": 60.78, "Si": 7.45, "Zn": 3.53}, "method": "One cell of this glass, which learned potentials quenched from the melt and DFT then relaxed. One cell's values scatter about the glass's. Springs kept the hot anions from pairing. So fast a quench leaves more disorder than a real glass has, and the composition may really crystallise or unmix. VASP then calculated the cells in r²SCAN+rVV10 at one k-point, without spin. A cell counts as relaxed if no force is over 0.15 eV/Å. A learned potential proposes how the ions follow a strain or a field, and directions in which it slides are pinned. That can leave one cell's modulus a fifth too high. The moduli are Voigt's averages, an upper bound. Neighbours are counted within 1.32 times the cation's usual distance to its three nearest anions, and their means are over the cations. The mean bond length averages each kind of bond's median. The formation energy is from the elements' crystals and molecules, whose runs had their own cutoff and k-meshes, with no correction. The electrons' responses are plain r²SCAN's. ε∞ is from our DFT code, by perturbation theory on a 3×3×3 mesh, with the cells as VASP had relaxed them. The ions' part of κ is VASP's, with Born charges from a finite field at one k-point. The spectrum is VASP's, of independent electrons on a 3×3×3 mesh, with the empty bands raised by HSE06's shift. Tauc's line is fitted where α is 30,000 to 200,000 per cm, and no gap is given where it ends well below the cells' lowest transitions. The index is at 633 nm, from our DFT code's ε∞, with that spectrum's dispersion.", "check_against_measurements": {"summary": "Against measurements on dense films and bulk glasses of oxides and oxynitrides, this method's mean error, and its root-mean-square error in a change, were: density 1% low and 5% (45 cases); Young's modulus 18% low and 21% (29 cases); index 1% high and 3% (34 cases); dielectric constant κ 3% low and 37% (76 cases); Tauc gap 13% low and 23% (31 cases, and 1 with no value). Over amorphous materials of all sorts, they were 1% high and 2% for 50 bond lengths, and 1% high and 13% for 53 coordination numbers. No formation energy or thermal conductivity was compared. Those cases had ε∞ from VASP's finite field at one k-point, so the index and κ with our DFT code's ε∞ haven't been compared with measurements.", "properties": {"density": {"bar": "met", "least_change_taken_as_resolved": "12%"}, "Young's modulus": {"bar": "missed, with an error in a change of 21% (23% among films), against a bar of 11% and 64% for predicting no change", "least_change_taken_as_resolved": "26%"}, "refractive index": {"bar": "missed, with an error in a change of 4.1% among films, against a bar of 3.5% and 19% for predicting no change", "least_change_taken_as_resolved": "7%"}, "dielectric constant κ": {"bar": "missed, with an error in a change of 37% (45% among films), against a bar of 15% and 90% for predicting no change", "least_change_taken_as_resolved": "57%"}, "mean bond length": {"bar": "missed, with an error in a change of 2.7% among films, against a bar of 2% and 22% for predicting no change", "least_change_taken_as_resolved": "4%"}, "mean coordination number": {"bar": "missed, with an error in a change of 13% (15% among films), against a bar of 10% and 69% for predicting no change", "least_change_taken_as_resolved": "17%"}}}, "atoms_in_the_cell": {"In": 28, "O": 60, "Si": 7, "Zn": 4}, "density_g_per_cm3": 5.859, "youngs_modulus_gpa": 98.015, "mean_coordination": 5.128, "mean_bond_length_angstrom": 2.061, "formation_energy_ev_per_atom": -2.008, "static_dielectric_constant": 12.895, "refractive_index": 2.005, "bulk_modulus_gpa": 101.452, "shear_modulus_gpa": 36.601, "electronic_dielectric_constant": 3.85, "hse06_gap_between_levels_at_gamma_ev": 2.678, "failures": [], "structure_from_the_learned_potential": {"cubic_cell_side_angstrom": 10.979, "positions_angstrom": {"In": [[1.598, 10.931, 7.33], [9.325, 7.034, 1.649], [10.32, 2.542, 7.524], [8.998, 10.468, 7.137], [5.337, 3.704, 10.284], [10.827, 4.014, 3.098], [7.154, 7.456, 7.248], [8.348, 4.811, 9.1], [0.689, 9.608, 1.248], [1.625, 8.715, 4.405], [9.004, 8.485, 9.724], [1.441, 4.966, 9.443], [5.194, 0.986, 1.628], [6.221, 6.283, 0.831], [7.468, 3.795, 1.904], [3.509, 9.92, 9.778], [6.947, 9.417, 1.21], [0.973, 5.573, 6.419], [1.884, 1.388, 0.114], [8.769, 1.6, 4.391], [9.015, 1.092, 0.591], [6.488, 10.978, 9.118], [3.558, 3.643, 2.476], [3.728, 2.077, 7.958], [8.686, 4.843, 5.349], [4.173, 8.888, 6.45], [6.495, 7.181, 3.875], [4.457, 5.275, 7.607]], "O": [[4.905, 2.827, 6.348], [5.164, 7.191, 7.118], [8.491, 8.717, 2.848], [10.497, 2.213, 5.333], [5.563, 7.923, 2.058], [2.463, 5.828, 0.166], [8.741, 3.627, 3.618], [8.726, 3.879, 7.197], [10.665, 0.552, 7.701], [5.01, 5.956, 10.19], [3.527, 3.878, 8.997], [9.752, 3.154, 1.294], [10.21, 5.024, 10.248], [7.657, 5.921, 2.464], [2.829, 5.46, 3.257], [10.901, 5.818, 2.101], [4.892, 2.399, 3.55], [1.984, 8.253, 2.357], [7.555, 9.302, 8.143], [4.692, 10.146, 8.091], [10.688, 5.148, 4.903], [5.734, 8.964, 4.851], [7.064, 2.398, 5.202], [1.613, 2.902, 3.193], [5.201, 5.649, 4.435], [0.038, 0.487, 0.556], [5.399, 10.47, 0.063], [3.001, 6.468, 8.701], [0.832, 3.949, 7.727], [3.346, 7.558, 4.805], [7.735, 7.67, 0.28], [9.168, 0.389, 2.716], [8.447, 6.763, 8.615], [8.903, 10.392, 5.04], [8.142, 10.39, 10.642], [7.317, 4.553, 10.875], [0.756, 7.764, 6.105], [3.715, 8.13, 10.807], [9.535, 2.547, 9.761], [6.304, 4.444, 8.242], [7.082, 1.899, 1.149], [7.837, 6.708, 5.427], [1.008, 3.269, 10.786], [5.3, 0.442, 5.191], [0.465, 6.577, 8.287], [2.568, 10.011, 5.703], [10.427, 8.255, 0.318], [7.756, 1.049, 7.739], [5.503, 1.896, 9.165], [10.226, 8.908, 8.013], [3.028, 5.216, 5.938], [10.93, 9.565, 3.39], [3.678, 2.231, 0.884], [6.558, 10.719, 2.902], [2.545, 10.389, 0.628], [2.268, 1.729, 6.513], [5.313, 4.359, 1.466], [4.094, 10.376, 3.024], [2.521, 0.768, 9.142], [1.854, 9.028, 8.286]], "Si": [[5.402, 10.314, 3.993], [3.544, 6.651, 10.211], [10.367, 3.511, 10.797], [5.472, 2.063, 5.034], [9.349, 9.943, 3.525], [3.642, 5.982, 4.593], [0.626, 8.084, 7.734]], "Zn": [[1.472, 2.201, 4.935], [6.833, 2.721, 7.408], [3.753, 8.917, 1.739], [1.718, 6.409, 1.86]]}}, "structure_relaxed_by_dft": {"cubic_cell_side_angstrom": 10.951, "positions_angstrom": {"In": [[1.584, 10.895, 7.319], [9.301, 6.989, 1.623], [10.284, 2.53, 7.497], [8.974, 10.436, 7.115], [5.312, 3.673, 10.275], [10.798, 3.977, 3.1], [7.127, 7.434, 7.242], [8.317, 4.8, 9.082], [0.695, 9.597, 1.252], [1.627, 8.696, 4.388], [8.99, 8.466, 9.7], [1.447, 4.94, 9.416], [5.166, 0.98, 1.62], [6.202, 6.269, 0.833], [7.436, 3.777, 1.908], [3.498, 9.895, 9.759], [6.941, 9.399, 1.218], [0.965, 5.542, 6.398], [1.882, 1.399, 0.118], [8.728, 1.591, 4.38], [8.989, 1.097, 0.573], [6.477, 0.005, 9.098], [3.549, 3.646, 2.454], [3.719, 2.062, 7.935], [8.635, 4.834, 5.326], [4.154, 8.857, 6.452], [6.477, 7.175, 3.87], [4.446, 5.229, 7.564]], "O": [[4.859, 2.872, 6.327], [5.145, 7.156, 7.099], [8.458, 8.684, 2.829], [10.48, 2.181, 5.298], [5.545, 7.912, 2.062], [2.479, 5.789, 0.168], [8.703, 3.609, 3.608], [8.72, 3.887, 7.177], [10.634, 0.55, 7.694], [5.014, 5.938, 10.153], [3.515, 3.856, 8.98], [9.722, 3.139, 1.302], [10.174, 5.032, 10.242], [7.638, 5.905, 2.476], [2.819, 5.451, 3.237], [10.871, 5.781, 2.099], [4.882, 2.406, 3.528], [1.983, 8.237, 2.344], [7.53, 9.28, 8.127], [4.687, 10.134, 8.071], [10.643, 5.123, 4.886], [5.722, 8.955, 4.856], [7.036, 2.419, 5.207], [1.622, 2.866, 3.152], [5.197, 5.62, 4.427], [0.037, 0.488, 0.538], [5.387, 10.432, 0.066], [3.0, 6.441, 8.663], [0.837, 3.917, 7.706], [3.347, 7.542, 4.791], [7.711, 7.647, 0.269], [9.139, 0.386, 2.69], [8.444, 6.749, 8.586], [8.863, 10.366, 5.021], [8.125, 10.361, 10.606], [7.3, 4.537, 10.861], [0.776, 7.734, 6.094], [3.7, 8.104, 10.778], [9.503, 2.549, 9.738], [6.295, 4.434, 8.222], [7.044, 1.894, 1.114], [7.816, 6.71, 5.416], [1.003, 3.27, 10.769], [5.275, 0.47, 5.198], [0.466, 6.547, 8.284], [2.556, 9.987, 5.693], [10.412, 8.236, 0.322], [7.757, 1.058, 7.718], [5.49, 1.883, 9.136], [10.223, 8.897, 7.998], [3.012, 5.192, 5.912], [10.9, 9.538, 3.385], [3.689, 2.254, 0.844], [6.537, 10.713, 2.909], [2.555, 10.387, 0.646], [2.266, 1.713, 6.49], [5.297, 4.365, 1.474], [4.069, 10.365, 3.033], [2.506, 0.768, 9.123], [1.882, 8.99, 8.276]], "Si": [[5.38, 10.308, 4.006], [3.545, 6.625, 10.174], [10.333, 3.515, 10.779], [5.441, 2.091, 5.028], [9.317, 9.912, 3.507], [3.634, 5.963, 4.576], [0.642, 8.051, 7.725]], "Zn": [[1.485, 2.163, 4.899], [6.831, 2.719, 7.395], [3.753, 8.895, 1.738], [1.704, 6.399, 1.836]]}}, "run_times": ["r²SCAN response to a field in our DFT code, 4 runs (99 to 100 atoms): 27 to 30 s each on one H100."]}